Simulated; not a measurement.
{"formula": "Na2Y2ZrSe6", "space_group": "C2/m", "property": "spin–orbit splittings at the band edges", "method": {"name": "r²SCAN with spin–orbit coupling", "program": "dft", "known_error": "In our tests on 11 semiconductors with no atom heavier than tellurium, r²SCAN's split-off energies were typically 5% under the measured ones (in Carrier and Wei, arXiv:cond-mat/0403409), while its gaps are usually too narrow, and its spin splittings have had only one test against measurement (Sakano et al., arXiv:1205.3005)."}, "notes": ["The bands, and so the gap, were made self-consistent with spin–orbit coupling, with no atom moved.", "The crystal has an inversion, which with time reversal keeps every level twofold, so no band's spins are split.", "Coordinates of k are in the reciprocal axes of the conventional cell.", "The remaining notes are on the crystal's structure and ground state.", "The gap in r²SCAN+rVV10 is typically 20 to 30% too narrow, by our tests."], "structure": {"cell": {"a": 6.994, "b": 12.012, "c": 7.269, "beta": 108.92}, "sites": [["Na", "4g", 0, 0.1704, 0], ["Y", "4h", 0, 0.3336, 0.5], ["Zr", "2c", 0, 0, 0.5], ["Se", "4i", 0.2401, 0, 0.2726], ["Se", "8j", 0.2372, 0.1591, 0.729]], "relaxed_in": "r²SCAN+rVV10", "starting_structure": "a calculated one from the Alexandria database"}, "values": {"r²SCAN_gap_without_the_coupling_eV": 1.67, "r²SCAN_gap_with_the_coupling_eV": 1.54, "valence_top_at": "Γ", "conduction_bottom_at": "zone-boundary point k = (0, 1, 0)", "valence_split_off_energy_eV": 0.42, "valence_spin_splitting_meV": 0, "valence_spin_splitting_coefficient_α_eV_Å": 0, "conduction_spin_splitting_meV": 0, "conduction_spin_splitting_coefficient_α_eV_Å": 0}, "ground_state": {"method": "r²SCAN+rVV10", "program": "dft", "energy_above_hull_meV_per_atom": 24, "magnetic_order": "none"}, "notes_on_the_results": {"notes": ["Without the coupling, the valence edge at Γ has three levels within 243 meV. With it, the second pair of levels there lies 135 meV lower than the first, and the third 538 meV lower. That fits one threefold level which the crystal field has split, with a split-off energy of 423 meV, though the levels' orbitals weren't examined.", "Without the coupling, the conduction edge isn't a threefold level that lies clear of the other bands, so it gets no split-off energy."]}, "run_times": {"this_property": ["r²SCAN single point, 2 runs (11 atoms): 9 s (32 k-points) and 25 s (135 k-points) on 4 vCPUs (Intel Xeon).", "r²SCAN single point with band energies (11 atoms, 32 k-points, bands at 84 k-points): 12 s on 16 vCPUs (Intel Xeon).", "r²SCAN single point with band energies, 2 runs (11 atoms, 32 k-points): 11 s (bands at 15 k-points) and 14 s (bands at 35 k-points) on 4 vCPUs (Intel Xeon).", "r²SCAN+SOC single point with band energies (11 atoms, 32 k-points, with a search for the band edges over many further k-points): 13 s on 16 vCPUs (Intel Xeon).", "Together these used 11 vCPU-minutes."]}}